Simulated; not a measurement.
{"material": "amorphous C₃₈Si₂₄B₂₀N₁₈ at 3.048 g/cm³", "nominal_atomic_percent": {"B": 20.0, "C": 38.0, "N": 18.0, "Si": 24.0}, "how_its_cells_were_made": "Learned potentials (NEPs) cooled 6 melts of about 100 atoms (starting temperature 4200 to 4900 K) at 9.6 to 40 K/ps, at the stated density. Of several coolings of each, the amorphous one of lowest energy was annealed by the learned potential PET-MAD. The amorphous ones were 6 from NEP89. VASP, in r²SCAN+rVV10 without spin, then relaxed each glass's atoms at 0 K. Springs hindered gas molecules from forming while it was hot. The density is an input. So fast a quench leaves far more dangling bonds than a real film has, and the composition may really crystallise or unmix.", "cell": "Number 3 of 6. One cell's values scatter about the glass's.", "atoms_in_the_cell": {"B": 20, "C": 38, "N": 18, "Si": 24}, "structure": {"method": "A learned potential's quench, last relaxed in r²SCAN+rVV10 by our DFT code.", "cubic_cell_side_angstrom": 9.55, "positions_angstrom": {"B": [[1.27, 3.42, 5.12], [5.45, 6.65, 4.83], [4.28, 0.38, 4.07], [4.91, 5.01, 8.01], [2.98, 5.39, 6.82], [4.72, 5.17, 5.08], [8.62, 1.87, 2.98], [3.65, 3.02, 4.62], [6.69, 1.18, 7.46], [9.03, 2.19, 4.81], [9.29, 3.79, 0.15], [1.03, 1.69, 0.79], [0.7, 4.44, 6.31], [7.98, 3.43, 5.32], [8.54, 2.51, 7.69], [3.51, 1.82, 1.6], [0.42, 3.0, 3.48], [1.54, 4.5, 0.9], [5.92, 1.88, 2.82], [0.22, 7.81, 6.29]], "C": [[0.83, 2.07, 5.79], [8.32, 0.85, 4.33], [5.61, 7.3, 3.4], [1.67, 4.82, 7.46], [1.09, 9.5, 3.94], [3.35, 1.37, 0.1], [2.48, 1.53, 2.74], [1.26, 0.83, 2.79], [4.28, 4.61, 6.48], [9.06, 6.97, 7.46], [8.83, 8.22, 4.97], [8.74, 4.66, 5.89], [3.64, 2.44, 8.44], [1.15, 4.26, 3.74], [6.85, 7.9, 3.33], [8.55, 0.25, 1.05], [0.18, 5.26, 0.42], [3.18, 1.63, 4.05], [6.59, 5.3, 8.05], [0.28, 7.09, 4.84], [9.28, 9.4, 4.38], [6.69, 8.24, 6.92], [7.1, 2.56, 6.84], [4.71, 3.54, 8.85], [6.97, 0.2, 4.9], [9.09, 9.19, 9.29], [0.46, 2.15, 7.28], [2.95, 4.96, 1.4], [6.7, 7.27, 5.79], [6.64, 0.04, 6.45], [1.94, 0.67, 9.55], [5.79, 1.01, 4.21], [8.12, 2.99, 9.13], [4.17, 3.08, 6.1], [1.12, 3.14, 0.38], [3.9, 1.95, 7.01], [7.36, 8.18, 4.7], [0.05, 1.11, 1.87]], "N": [[2.98, 6.81, 6.58], [7.27, 2.42, 2.3], [4.82, 2.39, 1.99], [1.96, 7.21, 9.03], [5.57, 9.09, 1.27], [2.76, 6.82, 3.76], [3.98, 4.35, 4.06], [6.72, 3.83, 4.46], [4.64, 6.28, 9.11], [1.32, 8.93, 6.86], [3.18, 8.06, 1.39], [8.28, 5.45, 2.88], [0.57, 7.54, 1.95], [6.01, 4.87, 1.52], [4.11, 8.9, 8.04], [3.7, 9.1, 5.34], [6.31, 0.98, 8.87], [7.49, 7.17, 0.59]], "Si": [[0.71, 0.48, 8.14], [9.29, 5.44, 4.32], [2.66, 8.05, 7.65], [4.45, 8.49, 2.5], [6.22, 5.99, 0.15], [4.55, 0.27, 6.67], [7.01, 4.27, 2.8], [5.89, 2.6, 5.32], [1.52, 8.48, 0.72], [1.81, 3.14, 8.23], [8.9, 6.38, 1.53], [4.83, 0.17, 9.42], [1.32, 7.7, 3.51], [4.6, 3.91, 1.1], [7.7, 5.93, 6.73], [7.43, 1.66, 0.55], [6.53, 3.54, 8.31], [0.73, 6.06, 8.43], [7.18, 8.62, 1.7], [2.75, 5.16, 3.22], [7.99, 8.0, 8.49], [3.3, 6.58, 0.54], [3.71, 7.34, 5.14], [2.12, 0.72, 5.36]]}}, "density": {"method": "It's an input.", "g_per_cm3": 3.05}, "pressure": {"method": "The static pressure at that density, in r²SCAN+rVV10 by our DFT code.", "known_error": "It was within 1.5 GPa of VASP's in 19 films. It depends on the quench, and isn't a prediction of a deposited film's stress.", "gpa": 3.6}, "thermal_conductivity": {"method": "Calculated by the harmonic theory of Allen and Feldman, in r²SCAN+rVV10 without spin, by our plane-wave PAW DFT code. That relaxed the cell's atoms again at its volume, to 0.003 eV/Å, and found its force constants by perturbation theory, at 500 eV and the k-point (¼, ¼, ¼). They were interpolated to 4×4×4 wavevectors, with the long-ranged forces of the Born charges. A mode's diffusivity sums its couplings to the others by the heat flux, and we gave that sum's delta function a Gaussian's standard deviation of 2.2 meV, which is four spacings of the lower half of the modes. The modes have Bose–Einstein statistics, and the structure is frozen at every temperature. Anharmonicity, the long free paths of sound waves, any electrons' heat and a film's interfaces are left out.", "known_error": "It failed its check, and can read far too low. For 17 films of silicon nitride, silicon and carbon at room temperature, it gave a median 0.7 of the measured value, and 0.4 to 1.0 for eight in ten. It told them apart no better than one constant does. Hydrogenated silicon came out at a third of the measured value, and a bulk diamond-like carbon at under a tenth. Three carbon films read 0.8 to 1.5 at room temperature, and 0.4 to 0.9 at 100 K.", "cautions": ["Some of these results are doubtful; see the notes after them."], "at_300_k_w_per_m_k": 1.59, "along_x_y_and_z_at_300_k_w_per_m_k": [1.58, 1.55, 1.63], "by_temperature_w_per_m_k": {"100 K": 0.512, "150 K": 0.878, "200 K": 1.18, "250 K": 1.41, "300 K": 1.59, "400 K": 1.82, "500 K": 1.96, "600 K": 2.05}, "notes_on_the_results": {"cautions": ["In this cell, halving or doubling the Gaussian changes the value at 300 K by 11%.", "In this cell, halving or doubling the Gaussian changes the value at 100 K by 30%."]}}, "dielectric_response": {"method": "Perturbation theory in r²SCAN+rVV10 by our DFT code, on a shifted 2×2×2 mesh, with the ions' part from the harmonic modes at Γ. One soft mode can dominate that part in a cell.", "known_error": "These weren't checked against measurements, and defect levels in a quenched cell's gap can inflate them. In 16 cells the electronic constant was a median 7% above that of a method in VASP, and the static one 11%.", "electronic_dielectric_constant": 8.9, "static_dielectric_constant": 15.4, "mean_born_charges_e": {"B": 1.36, "C": -1.45, "N": -2.84, "Si": 3.28}}, "run_times": ["r²SCAN+rVV10 relaxation, perturbation theory with a field and Allen–Feldman sums in our DFT code (100 atoms): 485 s on 16 vCPUs (AMD EPYC)."]}